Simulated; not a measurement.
{"formula": "In4As3P", "space_group": "P-43m", "property": "relaxed structure and formation energy", "method": {"name": "r²SCAN+rVV10", "program": "dft", "known_error": "On compounds with a large volume per atom in our tests, it missed measured formation enthalpies by 0.06 eV per atom and volumes by 1.7% on average. Its competing phases and elements may have used one too. Put on one zero, their energies agreed within 0.13 meV per atom in nine of ten, but about one magnetic run in fifty ended in another state."}, "notes": ["A learned potential took the relaxation's first steps, and DFT finished it. No distortion of lower symmetry was looked for, except any that an order of spins or orbitals brings, so the crystal may be unstable against one.", "The hull is built from a list of measured and predicted phases of these elements, in the same method. Most of those were relaxed by a learned potential and then loosely by DFT, which in a few left the potential's cell as it was.", "The formation energy is relative to fcc In, grey As and black P (measured enthalpies usually start from red P or else from white P, which lies higher)."], "caution": "Some of these results are doubtful; see the notes after them.", "structure": {"cell": {"a": 6.032}, "sites": [["In", "4e", 0.246, 0.246, 0.246], ["As", "3c", 0, 0.5, 0.5], ["P", "1a", 0, 0, 0]], "relaxed_in": "r²SCAN+rVV10", "before_relaxation": {"source": "an ordered model of a disordered alloy, made by putting other elements into a structure from the Materials Project or the Crystallography Open Database and relaxing it with the learned potential PET-OMat", "space_group": "P-43m", "cell": {"a": 6.131}, "sites": [["In", "4e", 0.2456, 0.2456, 0.2456], ["As", "3c", 0, 0.5, 0.5], ["P", "1a", 0, 0, 0]]}}, "values": {"formation_energy_eV_per_atom": -0.355, "energy_above_hull_meV_per_atom": 3, "cohesive_energy_eV_per_atom": 3.27, "band_gap_eV": 0.35, "gap_is_direct": true, "least_direct_gap_eV": 0.35, "density_g_per_cm3": 5.41, "volume_Å3_per_atom": 27.43, "magnetic_order": "none", "dimensions_of_bonding": 3, "is_polar": false, "nearest_neighbours_Å": {"In–P": 2.57, "In–As": 2.63}, "neighbours": {"In": "1 P at 2.57 Å and 3 As at 2.63 Å [InPAs₃ tetrahedron]", "As": "4 In at 2.63 Å", "P": "4 In at 2.57 Å"}, "lowest_mixture_of_other_formulas": [{"formula": "InAs", "space_group": "F-43m", "share_of_atoms": 0.75, "formation_energy_eV_per_atom": -0.36, "structure_is_from": "the Materials Project"}, {"formula": "InP", "space_group": "F-43m", "share_of_atoms": 0.25, "formation_energy_eV_per_atom": -0.353, "structure_is_from": "the Materials Project"}], "energy_above_that_mixture_meV_per_atom": 3}, "notes_on_the_results": {"notes": ["With a gap as narrow as this crystal's, r²SCAN+rVV10 can put the wrong valley lowest, as it does in Ge.", "Through its 3 As and 1 P, In shares corners with 12 In (In–P/As–In 109 to 111°).", "Another structure of this formula, one from the Materials Project in space group Pmm2, lies 1 meV per atom below the crystal, which counts as a tie, and has nearly the same volume.", "No moments survive from a start with parallel spins.", "The band gap is direct, at Γ.", "In r²SCAN+rVV10, a gap as narrow as this crystal's is often half the real one, or less."]}, "run_times": {"relaxation_and_ground_state": ["The learned potential PET-MAD, first guess at the structure, which DFT may not use (8 atoms): 14 s on 4 vCPUs (AMD EPYC).", "r²SCAN+rVV10 single point, 4 runs (8 atoms): from 4 s (54 k-points, light settings) to 7 s (256 k-points) on 4 vCPUs (AMD EPYC), summing to 24 s.", "r²SCAN+rVV10 relaxation (8 atoms, 5×5×5 k-mesh, 5 steps): 8 s on 4 vCPUs (AMD EPYC).", "r²SCAN+rVV10 single point with band energies, 3 runs (8 atoms, 5×5×5 k-mesh): from 4 s (bands at 2 k-points) to 8 s (bands at 36 k-points) on 4 vCPUs (AMD EPYC), summing to 18 s.", "Together these used 4.3 vCPU-minutes."]}}